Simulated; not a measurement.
{"formula": "LuCoO3", "space_group": "Pnma", "property": "band gap under pressure", "method": {"name": "r²SCAN+U (U = 2.3 eV on Co), from cells of slightly less and more volume with the shape and atoms relaxed, at 0 K", "program": "dft", "known_error": "In our tests of r²SCAN on nine mostly stiff crystals without moments, the gap's dE/d ln V was on average 1.0 eV from the measured one and its dE/dP 7 meV per GPa, though a soft crystal's error per GPa can be many times that."}, "notes": ["The remaining notes are on the crystal's structure and ground state.", "A real form can lie above another if it is made at high pressure or temperature. DFT can also misrank two forms, as r²SCAN puts rutile above anatase, and hcp Co above bcc.", "In a compound of low-spin Fe, Co or Ni without moments, the gap in r²SCAN+U can be too wide as well as too narrow."], "caution": "Some of these results are doubtful; see the notes after them.", "values": {"gap_slope_with_pressure_meV_per_GPa": 4.3, "gap_slope_with_log_volume_eV": -0.99, "least_direct_gap_slope_with_log_volume_eV": -0.24, "hydrostatic_bulk_modulus_GPa": 230}, "structure": {"cell": {"a": 5.397, "b": 7.287, "c": 5.059}, "sites": [["Lu", "4c", 0.0752, 0.25, 0.4783], ["Co", "4a", 0, 0, 0], ["O", "4c", 0.4664, 0.25, 0.6087], ["O", "8d", 0.1966, 0.5538, 0.6899]], "relaxed_in": "r²SCAN+U (U = 2.3 eV on Co)", "starting_structure": "a measured one from the Crystallography Open Database"}, "ground_state": {"method": "r²SCAN+U", "program": "dft", "energy_above_hull_meV_per_atom": 24, "band_gap_eV": 1.93, "magnetic_order": "none"}, "notes_on_the_results": {"notes": ["With 2% less and more volume (steps of 0.02 in ln V), and the shape and atoms relaxed, the pressure changes by +4.79 and −4.39 GPa, which is a bulk modulus of 230 GPa. Each 1% of volume changes a by 0.27%, b by 0.35% and c by 0.38%.", "The r²SCAN+U gap changes by +19 meV when squeezed and by −21 meV when stretched, so dE/d ln V is −0.99 eV and dE/dP is 4.3 meV per GPa.", "The least direct gap changes by +3 meV when squeezed and by −7 meV when stretched, so its dE/d ln V is −0.24 eV and its dE/dP is 1.0 meV per GPa. The two sides differ, so that slope is rough.", "A slope of under 1 eV in the volume is within the method's error, so even its sign is unsure.", "The remaining notes are on the crystal's structure and ground state.", "The crystal lies 24 meV per atom above another structure of this formula, one from our own calculations in space group P2_1/m."]}, "run_times": {"this_property": ["r²SCAN+U relaxation in a fixed cell, 6 runs (20 atoms, 200 k-points): from 22 s (2 steps) to 35 s (3 steps) on 16 vCPUs (Intel Xeon), summing to 3.1 min.", "r²SCAN+U single point with band energies, 3 runs (20 atoms, 200 k-points, bands at 43 k-points): 7 to 19 s each on 16 vCPUs, summing to 45 s.", "Together these used 61 vCPU-minutes."]}}